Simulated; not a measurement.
{"formula": "C10H11NO4", "space_group": "P-1", "property": "electric field gradients and quadrupole couplings", "method": {"name": "r²SCAN+rVV10", "program": "dft", "known_error": "In our tests on 74 crystals, 83 quadrupole couplings of various elements lay typically 10% from the measured ones, and within 25% four times in five, though small ones can be far off."}, "notes": ["The gradients are for atoms at rest. Vzz is the tensor's principal value of largest size. A coupling is the size of eQVzz/h, for the isotope's tabulated quadrupole moment Q (Stone, IAEA, INDC(NDS)-0833, 2021). A site's number counts its element's sites in the structure's order.", "Our tests had no ²H, and no ¹⁴N in a molecule. Where water or a CH₃, NH₃ or NH₄ group turns, a measured coupling is an average, and can be far smaller.", "The remaining notes are on the crystal's structure and ground state.", "In a crystal of molecules, the gap in r²SCAN+rVV10 was typically 35 to 45% narrower than by G₀W₀ in our tests."], "caution": "Some of these results are doubtful; see the notes after them.", "values": {"sites": {"C1": {"Vzz_1e21_V_per_m2": -3.31, "asymmetry": 0.85}, "C2": {"Vzz_1e21_V_per_m2": -1.05, "asymmetry": 0.88}, "C3": {"Vzz_1e21_V_per_m2": -3.73, "asymmetry": 0.52}, "C4": {"Vzz_1e21_V_per_m2": 4.3, "asymmetry": 0.18}, "C5": {"Vzz_1e21_V_per_m2": -1.26, "asymmetry": 0.34}, "C6": {"Vzz_1e21_V_per_m2": 3.72, "asymmetry": 0.86}, "C7": {"Vzz_1e21_V_per_m2": 1.76, "asymmetry": 0.9}, "C8": {"Vzz_1e21_V_per_m2": 0.97, "asymmetry": 0.54}, "C9": {"Vzz_1e21_V_per_m2": 0.64, "asymmetry": 0.76}, "C10": {"Vzz_1e21_V_per_m2": 3.65, "asymmetry": 0.87}, "H1": {"Vzz_1e21_V_per_m2": 2.76, "asymmetry": 0.03, "isotope": "2H", "quadrupole_coupling_size_MHz": 0.191, "highest_NQR_line_MHz": 0.145}, "H2": {"Vzz_1e21_V_per_m2": 2.72, "asymmetry": 0.06, "isotope": "2H", "quadrupole_coupling_size_MHz": 0.188, "highest_NQR_line_MHz": 0.144}, "H3": {"Vzz_1e21_V_per_m2": 2.76, "asymmetry": 0.04, "isotope": "2H", "quadrupole_coupling_size_MHz": 0.191, "highest_NQR_line_MHz": 0.145}, "H4": {"Vzz_1e21_V_per_m2": 2.78, "asymmetry": 0.03, "isotope": "2H", "quadrupole_coupling_size_MHz": 0.192, "highest_NQR_line_MHz": 0.145}, "H5": {"Vzz_1e21_V_per_m2": 2.71, "asymmetry": 0.03, "isotope": "2H", "quadrupole_coupling_size_MHz": 0.188, "highest_NQR_line_MHz": 0.142}, "H6": {"Vzz_1e21_V_per_m2": 2.92, "asymmetry": 0.06, "isotope": "2H", "quadrupole_coupling_size_MHz": 0.202, "highest_NQR_line_MHz": 0.154}, "H7": {"Vzz_1e21_V_per_m2": 2.64, "asymmetry": 0.05, "isotope": "2H", "quadrupole_coupling_size_MHz": 0.182, "highest_NQR_line_MHz": 0.139}, "H8": {"Vzz_1e21_V_per_m2": 2.77, "asymmetry": 0.03, "isotope": "2H", "quadrupole_coupling_size_MHz": 0.191, "highest_NQR_line_MHz": 0.145}, "H9": {"Vzz_1e21_V_per_m2": 2.31, "asymmetry": 0.15, "isotope": "2H", "quadrupole_coupling_size_MHz": 0.159, "highest_NQR_line_MHz": 0.126}, "H10": {"Vzz_1e21_V_per_m2": 2.78, "asymmetry": 0.05, "isotope": "2H", "quadrupole_coupling_size_MHz": 0.192, "highest_NQR_line_MHz": 0.146}, "H11": {"Vzz_1e21_V_per_m2": 2.6, "asymmetry": 0.03, "isotope": "2H", "quadrupole_coupling_size_MHz": 0.18, "highest_NQR_line_MHz": 0.136}, "O1": {"Vzz_1e21_V_per_m2": -15.8, "asymmetry": 0.04, "isotope": "17O", "quadrupole_coupling_size_MHz": 9.78, "highest_NQR_line_MHz": 2.93}, "O2": {"Vzz_1e21_V_per_m2": -12.4, "asymmetry": 0.52, "isotope": "17O", "quadrupole_coupling_size_MHz": 7.71, "highest_NQR_line_MHz": 2.21}, "O3": {"Vzz_1e21_V_per_m2": -15.3, "asymmetry": 0.07, "isotope": "17O", "quadrupole_coupling_size_MHz": 9.5, "highest_NQR_line_MHz": 2.85}, "O4": {"Vzz_1e21_V_per_m2": 12.3, "asymmetry": 0.12, "isotope": "17O", "quadrupole_coupling_size_MHz": 7.62, "highest_NQR_line_MHz": 2.28}, "N": {"Vzz_1e21_V_per_m2": -4.98, "asymmetry": 0.33, "Vzz_axis": "at 89° to its shortest bond (to C)", "isotope": "14N", "quadrupole_coupling_size_MHz": 2.46, "highest_NQR_line_MHz": 2.05}}}, "structure": {"cell": {"a": 6.399, "b": 7.17, "c": 10.212, "alpha": 93.8, "beta": 100.78, "gamma": 92.6}, "sites": [["C", "2i", 0.035, 0.2426, 0.4311], ["C", "2i", 0.045, 0.3115, 0.1409], ["C", "2i", 0.0829, 0.188, 0.675], ["C", "2i", 0.1367, 0.6514, 0.7907], ["C", "2i", 0.1377, 0.6806, 0.6614], ["C", "2i", 0.2316, 0.6825, 0.4469], ["C", "2i", 0.2784, 0.122, 0.6948], ["C", "2i", 0.3157, 0.6407, 0.5882], ["C", "2i", 0.3244, 0.5761, 0.876], ["C", "2i", 0.3714, 0.07, 0.8278], ["H", "2i", 0.013, 0.7659, 0.956], ["H", "2i", -0.0051, 0.2006, 0.7561], ["H", "2i", 0.1163, 0.446, 0.1206], ["H", "2i", 0.1677, 0.2357, 0.1996], ["H", "2i", 0.2746, 0.45, 0.9197], ["H", "2i", 0.3716, 0.1067, 0.6176], ["H", "2i", 0.3661, 0.4969, 0.5906], ["H", "2i", 0.3871, 0.6782, 0.9604], ["H", "2i", 0.3828, 0.0317, 0.071], ["H", "2i", 0.4526, 0.543, 0.8232], ["H", "2i", 0.4612, 0.73, 0.6257], ["O", "2i", 0.2046, 0.1846, 0.4147], ["O", "2i", 0.2827, 0.0882, 0.9255], ["O", "2i", 0.3122, 0.6596, 0.3496], ["O", "2i", 0.4392, 0.9979, 0.1652], ["N", "2i", 0.0298, 0.7561, 0.4427]], "relaxed_in": "r²SCAN+rVV10", "starting_structure": "a measured one from the Crystallography Open Database"}, "ground_state": {"method": "r²SCAN+rVV10", "program": "dft", "energy_above_hull_meV_per_atom": 185, "magnetic_order": "none"}, "notes_on_the_results": {"notes": ["By Löwdin's projections, N's p orbital along the axis of Vzz holds 1.50 electrons, and the two across it 1.21 each on average. These counts move charge from anions to cations, so they compare only between sites with like neighbours, and to about 0.03 electron. In our tests such counts followed large changes of a gradient, but not always those of about 10%.", "Where the asymmetry is near 1, Vzz's sign and axis say little.", "The remaining notes are on the crystal's structure and ground state.", "Its volume ends 9% smaller than in the measured structure from which it began. The calculation leaves out thermal and zero-point expansion."]}, "run_times": {"this_property": ["r²SCAN+rVV10 single point with electric field gradients (52 atoms, 90 k-points): 21 s on 16 vCPUs (AMD EPYC).", "r²SCAN+rVV10 single point (52 atoms, 90 k-points): 45 s on 16 vCPUs (AMD EPYC).", "Together these used 18 vCPU-minutes."]}}